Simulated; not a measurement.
{"formula": "ZnSnSbP", "space_group": "Cc", "property": "second-order optical susceptibility", "method": {"name": "r²SCAN perturbation theory to third order, for the electrons at low frequency with the ions held, on the structure from r²SCAN+rVV10", "program": "The DFT code, with our own scripts for the figures over directions", "known_error": "The error of these figures isn't known, since our tests against measurement counted no such run."}, "notes": ["The response has local fields but no excitons, and keeps r²SCAN's own gap, which is about 0.6 eV on its k-mesh, though a mesh can miss the band edges.", "The values leave out spin–orbit coupling.", "The remaining notes are on the crystal's structure and ground state.", "Without spin–orbit coupling, a narrow gap in r²SCAN+rVV10 of a compound of Sb, Te, Hg or Tl can be too wide as well as too narrow."], "caution": "Some of these results are doubtful; see the notes after them.", "structure": {"cell": {"a": 8.429, "b": 8.431, "c": 7.268, "beta": 125.34}, "sites": [["Zn", "4a", 0, 0.1494, 0], ["Sn", "4a", 0.0378, 0.3886, 0.5008], ["Sb", "4a", 0.1316, 0.1097, 0.7513], ["P", "4a", 0.1564, 0.3652, 0.2499]], "relaxed_in": "r²SCAN+rVV10", "starting_structure": "a calculated one from the Open Quantum Materials Database"}, "values": {"powder_d_pm_per_V": null, "largest_d_with_pump_and_harmonic_polarised_alike_pm_per_V": null}, "ground_state": {"method": "r²SCAN+rVV10", "program": "dft", "energy_above_hull_meV_per_atom": 24, "magnetic_order": "none"}, "notes_on_the_results": {"notes": ["This run failed a check, so its figures are only in these notes, as calculated, and aren't given as values. In r²SCAN+rVV10 the least direct gap is only 0.59 eV, under our limit of 0.7 eV, below which a response of third order depends strongly on the gap, and may not be converged.", "d = χ⁽²⁾/2 in pm/V, with x along a, y along b and z normal to both: d₃₂ = +229, d₃₁ = −216, d₁₁ = +153, d₁₃ = +45.6, d₁₂ = −35.6, d₃₃ = +3.88, and symmetry gives the rest.", "Kurtz and Perry's root mean square over orientations, as for a powder, is 203 pm/V. With the pump and its harmonic polarised alike, d reaches 373 pm/V, at θ = 58° from z and φ = 180° from x.", "The electrons' refractive index at low frequency is 3.556 for light polarised at θ = 47° from z and φ = 0° from x; 3.727 along b; 3.943 at θ = 43° from z and φ = 180° from x (x lies along a, and z is normal to a and b). Miller's ratio, the powder's d over the cube of the mean susceptibility of 13.0, is 0.092 pm/V. The run bounds its own numerical error at 1.56 pm/V in an entry of d."]}, "run_times": {"this_property": ["r²SCAN DFPT Raman tensors and χ⁽²⁾ with their ground state (8 atoms, 4×4×4 k-mesh, 1,053-point k-mesh for the density and further k-points of its own for the field's response): 48 min on 16 vCPUs (AMD EPYC)."]}}